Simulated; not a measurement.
{"formula": "CsNaPbS2", "space_group": "C2/m", "property": "band gap", "method": {"name": "HSE06, without phonons or spin–orbit coupling, but for the values that name the coupling", "program": "dft", "known_error": "In our tests on 56 compounds of Tl, Pb or Bi, HSE06 without spin–orbit coupling missed the measured gap by 0.5 eV on average, and was usually too wide."}, "notes": ["HSE06's band edges were sought on its k-mesh, at points where the ground state's bands lie at or near their edges, and where its own levels pointed to a narrower gap. So a place that symmetry doesn't fix is usually taken from those bands, and is only rough.", "The change that spin–orbit coupling makes to the gap is from HSE06 made self-consistent with it.", "In our tests on 16 gaps under 4 eV, HSE06 with the coupling was 0.2 eV narrower than measured on average, and it can be 1 eV narrower in an ionic crystal.", "Coordinates of k are in the reciprocal axes of the conventional cell."], "structure": {"cell": {"a": 14.846, "b": 4.681, "c": 9.624, "beta": 94.09}, "sites": [["Cs", "4i", 0.1657, 0, 0.1751], ["Na", "4i", 0.1903, 0, 0.5632], ["Pb", "4i", 0.4487, 0, 0.2863], ["S", "4i", 0.1414, 0, 0.8222], ["S", "4i", 0.3727, 0, 0.5303]], "relaxed_in": "r²SCAN+rVV10", "starting_structure": "a calculated one from the Alexandria database"}, "values": {"band_gap_eV": 2.41, "gap_type": "indirect", "valence_top_at": "near k = (0.95, 0.31, −0.48)", "conduction_bottom_at": "zone-boundary point k = (1, 0, 0)", "least_direct_gap_eV": 2.64, "least_direct_gap_at": "near k = (0.51, 0, −0.06)", "band_gap_with_spin_orbit_eV": 2.2, "least_direct_gap_with_spin_orbit_eV": 2.42}, "ground_state": {"method": "r²SCAN+rVV10", "program": "dft", "energy_above_hull_meV_per_atom": 46, "band_gap_eV": 2.05, "band_gap_with_spin_orbit_eV": 1.84, "magnetic_order": "none"}, "run_times": {"this_property": ["HSE06 single point with band energies, 2 runs (10 atoms): 5 s (12 k-points, bands at 3 k-points) and 20 s (30 k-points, bands at 8 k-points) on 16 vCPUs (AMD EPYC).", "HSE06+SOC single point with band energies (10 atoms, 12 k-points, bands at 3 k-points): 66 s on 16 vCPUs (Intel Xeon).", "Together these used 24 vCPU-minutes."]}}